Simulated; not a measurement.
{"formula": "Sr4ZrTi3O12", "space_group": "P4/mmm", "property": "band gap under pressure", "method": {"name": "r²SCAN, from cells of slightly less and more volume with the shape and atoms relaxed, at 0 K", "program": "dft", "known_error": "In our tests of r²SCAN on nine mostly stiff crystals without moments, the gap's dE/d ln V was on average 1.0 eV from the measured one and its dE/dP 7 meV per GPa, though a soft crystal's error per GPa can be many times that."}, "notes": ["The remaining notes are on the crystal's structure and ground state.", "The gap in r²SCAN is typically 20 to 30% too narrow, by our tests."], "caution": "Some of these results are doubtful; see the notes after them.", "values": {"gap_slope_with_pressure_meV_per_GPa": null, "gap_slope_with_log_volume_eV": null, "least_direct_gap_slope_with_log_volume_eV": null, "hydrostatic_bulk_modulus_GPa": 180}, "structure": {"cell": {"a": 3.984, "c": 15.821}, "sites": [["Sr", "2g", 0, 0, 0.1355], ["Sr", "2g", 0, 0, 0.3783], ["Zr", "1c", 0.5, 0.5, 0], ["Ti", "1d", 0.5, 0.5, 0.5], ["Ti", "2h", 0.5, 0.5, 0.2552], ["O", "2e", 0, 0.5, 0.5], ["O", "2f", 0, 0.5, 0], ["O", "2h", 0.5, 0.5, 0.134], ["O", "2h", 0.5, 0.5, 0.3779], ["O", "4i", 0, 0.5, 0.2555]], "relaxed_in": "r²SCAN", "starting_structure": "a calculated one from the Materials Project"}, "ground_state": {"method": "r²SCAN", "program": "dft", "energy_above_hull_meV_per_atom": 34, "band_gap_eV": 2.23, "magnetic_order": "none"}, "notes_on_the_results": {"notes": ["With 2% less and more volume (steps of 0.02 in ln V), and the shape and atoms relaxed, the pressure changes by +3.76 and −3.44 GPa, which is a bulk modulus of 180 GPa. Each 1% of volume changes a by 0.33% and c by 0.33%.", "The r²SCAN gap changes by +48 meV when squeezed and by −61 meV when stretched. Those make no single slope. The squeezed side alone gives a dE/d ln V of −2.39 eV and the stretched side −3.05, and neither counts as a result.", "The least direct gap is given no slope, since the cell folds the bands of a smaller one.", "Its elastic constants didn't settle whether the structure is mechanically stable, and these results are for it with its symmetry kept.", "The remaining notes are on the crystal's structure and ground state.", "Another structure of this formula, one from the Materials Project in space group Pmmm, lies 8 meV per atom below the crystal."]}, "run_times": {"this_property": ["r²SCAN relaxation in a fixed cell, 5 runs (20 atoms, 196 k-points): from 9 s (1 step) to 18 s (5 steps) on 16 vCPUs (AMD EPYC), summing to 76 s.", "r²SCAN single point with band energies, 3 runs (20 atoms, 32 k-points, bands at 30 k-points): 17 to 18 s each on 4 vCPUs (AMD EPYC), summing to 53 s.", "Together these used 24 vCPU-minutes."]}}